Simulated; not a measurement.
{"formula": "Na2Ni2B12O21", "space_group": "C2/c", "property": "effective masses", "method": {"name": "r²SCAN+U without spin–orbit coupling or phonons, as the bare bands' conductivity masses, averaged over each edge's carriers at 300 K", "program": "The DFT code and BoltzTraP2 26.3.1"}, "notes": ["A carrier's mass is the harmonic mean over directions.", "The distance to the next band is the least at one k-point, among the states within 0.1 eV of the edge.", "The moments are held in their order, which a real crystal may have lost at 300 K. Another order, even of nearly the same energy, can halve or double a heavy mass.", "Values are capped at 50 mₑ. A heavier mass is only rough, and the interpolation's noise can make it far too light.", "These masses can depend strongly on the U, and with the same U two codes differed by a quarter in one of our tests. Real carriers in such a crystal may hop as small polarons, which are left out.", "Coordinates of k are in the reciprocal axes of the conventional cell.", "The remaining notes are on the crystal's structure and ground state.", "In our tests on oxides of divalent Mn or Ni, the gap in r²SCAN with a U was mostly too narrow, by up to 1.8 eV.", "r²SCAN+U can choose the wrong magnetic order, or give one to a crystal that really has none."], "caution": "Some of these results are doubtful; see the notes after them.", "structure": {"cell": {"a": 22.803, "b": 4.487, "c": 17.073, "beta": 123.91}, "sites": [["Na", "8f", 0.141, 0.049, 0.4906], ["Ni", "8f", 0.0475, 0.0061, 0.1057], ["B", "8f", 0.0142, 0.4576, 0.8273], ["B", "8f", 0.0552, 0.4907, 0.9927], ["B", "8f", 0.0879, 0.1495, 0.7981], ["B", "8f", 0.1652, 0.2466, 0.2944], ["B", "8f", 0.1604, 0.4717, 0.1557], ["B", "8f", 0.2461, 0.3707, 0.8184], ["O", "4e", 0, 0.3645, 0.25], ["O", "8f", 0.0266, 0.3609, 0.4069], ["O", "8f", 0.0387, 0.2072, 0.9959], ["O", "8f", 0.0485, 0.2377, 0.7054], ["O", "8f", 0.0771, 0.2673, 0.8622], ["O", "8f", 0.1034, 0.3569, 0.5753], ["O", "8f", 0.1323, 0.2672, 0.1985], ["O", "8f", 0.1435, 0.05, 0.3344], ["O", "8f", 0.1938, 0.2834, 0.1202], ["O", "8f", 0.2079, 0.3159, 0.7246], ["O", "8f", 0.2217, 0.4259, 0.3558]], "relaxed_in": "r²SCAN+U (U = 2.4 eV on Ni)", "starting_structure": "a measured one from the Crystallography Open Database"}, "values": {"electron_mass_mₑ": "over 50", "electron_masses_by_direction_mₑ": {"along b": "over 50", "at 4° from a": "over 50", "at 4° from the normal to the ab plane": "over 50"}, "electron_density_of_states_mass_mₑ": 25, "effective_density_of_conduction_states_at_300_K_per_cm3": 3.2e+21, "conduction_bottom_at": "zone-boundary point k = (0.5, 0.5, 0)", "distance_to_the_next_conduction_band_of_its_spin_eV": 0.0, "hole_mass_mₑ": 27, "hole_masses_by_direction_mₑ": {"along b": 12, "at 9° from c": 45, "at 9° from the normal to the bc plane": "over 50"}, "hole_density_of_states_mass_mₑ": 10, "effective_density_of_valence_states_at_300_K_per_cm3": 8.1e+20, "valence_top_at": "zone-boundary point k = (0.5, 0.5, 0)", "distance_to_the_next_valence_band_of_its_spin_eV": 0.03}, "ground_state": {"method": "r²SCAN+U", "program": "dft", "energy_above_hull_meV_per_atom": 0, "magnetic_order": "antiferromagnetic"}, "notes_on_the_results": {"notes": ["Electrons, whose edge lies at the zone-boundary point k = (0.5, 0.5, 0): 110 mₑ along b, 4200 at 4° from a and 34000 at 4° from the normal to the ab plane, with a harmonic mean of 330. Their density-of-states mass, with all bands and valleys, is 25.1 mₑ. Two bands of one spin meet at the edge, to within 5 meV.", "Holes, whose edge lies at the zone-boundary point k = (0.5, 0.5, 0): 11.9 mₑ along b, 45.0 at 9° from c and 210 at 9° from the normal to the bc plane, with a harmonic mean of 26.9. Their density-of-states mass, with all bands and valleys, is 10.2 mₑ. At the edge's own wavevector, the next band of its spin lies 0.08 eV lower. Among the states within 0.1 eV of the edge, that vertical distance falls to about 0.03 eV."], "on_the_method": {"known_error": "We have no test on magnets or on bands as narrow as its electrons' and holes', whose masses depend strongly on the functional and the U, and whose real carriers often hop as small polarons."}}, "run_times": {"this_property": ["r²SCAN+U single point with band energies, 7 runs (74 atoms, 60 k-points, spin-polarised): from 47 s (bands at 1 k-point) to 7.0 min (bands at 160 k-points) on 16 vCPUs (AMD EPYC), summing to 28 min.", "BoltzTraP2, band interpolation and Boltzmann transport (74 atoms, 14 bands, 28 irreducible k-points): 5 s on 4 vCPUs (AMD EPYC).", "Together these used 7.5 vCPU-hours."]}}